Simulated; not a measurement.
{"formula": "Ra2UO3N", "space_group": "Immm", "property": "relaxed structure and formation energy", "method": {"name": "r²SCAN", "program": "dft", "known_error": "On compounds of Pa to Cm in our tests, with or without rVV10, it missed over 50 measured formation enthalpies by 0.07 to 0.08 eV per atom and 147 volumes by 2.2% on average."}, "notes": ["DFT took every step of the relaxation. No distortion of lower symmetry was looked for, except any that an order of spins or orbitals brings, so the crystal may be unstable against one.", "The values with spin–orbit coupling rest on a further run, with no atom moved and the spins started along c. All the others leave it out. With Pa to Cm we haven't tested the coupling's effect on the formation energy against measurement, and it can differ much between functionals and between programs.", "The hull is built from a list of measured and predicted phases of these elements, in the same method. Most of those were relaxed by a learned potential and then loosely by DFT, which in a few left the potential's cell as it was.", "In our tests the cohesive energies of Th to Cm missed by up to 1 eV per atom.", "A label such as O1 counts that element's sites, in the structure's order.", "The formation energy is relative to bcc Ra, α-U, O₂ molecules and N₂ molecules.", "Our list of phases has no other structure of this formula, so none was compared.", "Nearly all the compounds of Ra from which the hull is built are copies of like elements' compounds, so a missing competing phase is likelier than usual.", "A partly filled 5f shell has several states in r²SCAN, and a calculation can end in one that is up to 0.1 eV per atom above the lowest, with another gap and another ranking of the magnetic orders.", "The moments on uranium are the spins alone, without the orbital moment, which opposes the spin and is usually as large or larger. The real moments on uranium, and their order, may be quite different, or they may vanish.", "Radium and uranium have no stable isotopes, so this crystal is radioactive.", "With spin–orbit coupling a gap in r²SCAN is usually too narrow, so it needn't be nearer the real one than the gap without.", "r²SCAN can choose the wrong magnetic order, or give one to a crystal that really has none."], "caution": "Some of these results are doubtful; see the notes after them.", "structure": {"cell": {"a": 4.341, "b": 4.466, "c": 14.029}, "sites": [["Ra", "4i", 0, 0, 0.353], ["U", "2a", 0, 0, 0], ["O", "2d", 0.5, 0, 0.5], ["O", "4i", 0, 0, 0.1563], ["N", "2b", 0, 0.5, 0.5]], "relaxed_in": "r²SCAN", "before_relaxation": {"source": "a guess, made by putting other elements into another crystal's structure, with its cell estimated from like compounds, by learned potentials and a fit to DFT's volumes", "space_group": "Immm", "cell": {"a": 4.405, "b": 4.518, "c": 13.957}, "sites": [["Ra", "4i", 0, 0, 0.3527], ["U", "2a", 0, 0, 0], ["O", "2d", 0.5, 0, 0.5], ["O", "4i", 0, 0, 0.1618], ["N", "2b", 0, 0.5, 0.5]]}}, "values": {"formation_energy_eV_per_atom": -2.752, "energy_above_hull_meV_per_atom": 0, "cohesive_energy_eV_per_atom": 5.85, "band_gap_eV": 1.41, "gap_is_direct": false, "least_direct_gap_eV": 1.44, "density_g_per_cm3": 9.18, "volume_Å3_per_atom": 19.43, "magnetic_order": "antiferromagnetic", "kind_of_order_is_decided_in_this_method": true, "net_moment_μB_per_formula_unit": 0.0, "formation_energy_with_spin_orbit_eV_per_atom": -2.769, "band_gap_with_spin_orbit_eV": 1.15, "dimensions_of_bonding": 3, "is_polar": false, "nearest_neighbours_Å": {"U–N": 2.17, "U–O": 2.19, "Ra–O": 2.76}, "neighbours": {"Ra": "7 O (1 at 2.76, 2 at 2.99 and 4 at 3.12 Å) and 2 N at 3.04 Å", "U": "2 N at 2.17 Å and 4 O (2 at 2.19 and 2 at 2.23 Å) [UN₂O₄ octahedron]", "O1": "2 U at 2.23 Å (180° apart) and 4 Ra at 2.99 Å", "O2": "1 U at 2.19 Å and 5 Ra (1 at 2.76 and 4 at 3.12 Å)", "N": "2 U at 2.17 Å (180° apart) and 4 Ra at 3.04 Å"}, "shortest_distances_of_other_pairs_Å": {"Ra–U": 3.73}, "lowest_mixture_of_other_formulas": [{"formula": "RaUO2N", "space_group": "P4/mmm", "share_of_atoms": 0.714, "formation_energy_eV_per_atom": -2.791, "structure_is_by_analogy": true}, {"formula": "RaO", "space_group": "Fm-3m", "share_of_atoms": 0.286, "formation_energy_eV_per_atom": -2.527, "structure_is_by_analogy": true}], "energy_above_that_mixture_meV_per_atom": -36}, "notes_on_the_results": {"notes": ["One compound that might be among its lowest competing phases, Ra₁₇U₁₁O₄₂ (structure by analogy, space group P-1, with 70 atoms in its primitive cell), went uncalculated, so the energy above the hull may be too low.", "Through its 7 O and 2 N, Ra shares faces with 5 Ra and 4 U, edges with 4 Ra, and corners with 8 Ra and 1 U. Through its 4 O and 2 N, U shares faces with 8 Ra, and corners with 2 Ra and 4 U (U–N/O–U 180°).", "The relaxed crystal is itself among the listed phases, one built by analogy with a form of Ba₂UO₃N.", "Its gap is called direct or indirect in the zone of the magnetic cell, which is twice as large as the crystal's primitive cell and folds its bands. r²SCAN puts the filled 5f levels of uranium too high and the empty ones too low, so the real gap may be much wider than r²SCAN's, as it was by 1.5 to 2 eV in our tests of three dioxides."]}, "run_times": {"relaxation_and_ground_state": ["r²SCAN single point, 11 runs: from 4 s (7 atoms, 48 k-points, light settings) to 75 s (7 atoms, 288 k-points, spin-polarised) on 4 vCPUs, summing to 4.0 min.", "r²SCAN single point (14 atoms, 144 k-points, spin-polarised): 18 s on 16 vCPUs (Intel Xeon).", "r²SCAN relaxation (7 atoms, 64 k-points, spin-polarised, 8 steps): 2.1 min on 4 vCPUs (Intel Xeon).", "r²SCAN single point with band energies, 2 runs (14 atoms, 144 k-points, spin-polarised): 32 s (bands at 32 k-points) and 55 s (bands at 91 k-points) on 16 vCPUs (Intel Xeon).", "r²SCAN single point with band energies (14 atoms, 32 k-points, bands at 11 k-points, spin-polarised): 50 s on 4 vCPUs (Intel Xeon).", "r²SCAN+SOC single point with band energies, 2 runs (14 atoms, 32 k-points): 2.2 min (bands at 11 k-points) and 10 min (with a search for the band edges over many further k-points) on 16 vCPUs (Intel Xeon).", "Together these used 4.2 vCPU-hours."]}}